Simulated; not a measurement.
{"formula": "Ti6Ir5Pt", "space_group": "C2/m", "property": "orbital make-up of the electronic states", "method": {"name": "r²SCAN, with Löwdin's projections of the states", "program": "our DFT code", "known_error": "In our tests on 61 crystals, our DFT code and VASP agreed within 0.05 eV on a centre and 1 point on a share nine times in ten, but another choice of orbitals often changes a share by 10 to 60% of itself, and typically moves a centre by 0.1 eV, or by 0.3 for an early metal's d and 0.7 for a metal's p."}, "notes": ["Our DFT code projects the states on free atoms' orbitals, made orthogonal by Löwdin's method, and our own script averages over energy, so counts and shares are approximate.", "A shell's centre is the mean energy of the middle 80% of its filled states, over all its element's atoms, and its marks are the means around their 10% and 90% points. Its count includes its share of the bonds, so a formally empty shell has one too.", "Energies are from the Fermi level, and states are counted down to −12 eV, or −17 for Ti 3d. A shell may have gaps between its marks, so its centre is a mean and needn't be a level. Weight in a distant band can pull a mark far out, and the centre too.", "Densities of states are of both spins, and are converged to about 5%, except beside narrow peaks and in dips. Those at the Fermi level are averaged over about 0.1 eV, so beside a steep edge they take in its tail.", "The rest of the states lies in shells that aren't named, such as most elements' outer s, or in no orbital, as between the atoms. Most metals' empty p shells aren't projected on, so their neighbours' counts and shares take in part of that weight.", "These states are calculated without spin–orbit coupling, which would split Ir 5d and Pt 5d.", "The remaining notes are on the crystal's structure and ground state.", "r²SCAN can give a metal moments that are too large, or that the real one lacks, and can choose the wrong order."], "structure": {"cell": {"a": 13.534, "b": 5.881, "c": 4.559, "beta": 98.48}, "sites": [["Ti", "4g", 0, 0.2451, 0], ["Ti", "8j", 0.1638, 0.2475, 0.7021], ["Ir", "2c", 0, 0, 0.5], ["Ir", "4i", 0.1741, 0, 0.2072], ["Ir", "4i", 0.328, 0, 0.7953], ["Pt", "2d", 0, 0.5, 0.5]], "relaxed_in": "r²SCAN", "starting_structure": "a calculated one from the Alexandria database"}, "values": {"filled_shells": {"Ti 3d": {"electrons_per_atom": 2.8, "centre_eV": -2.7, "lower_mark_eV": -5.4, "upper_mark_eV": -0.4}, "Ir 5d": {"electrons_per_atom": 8.0, "centre_eV": -3.59, "lower_mark_eV": -5.4, "upper_mark_eV": -1.8}, "Pt 5d": {"electrons_per_atom": 8.9, "centre_eV": -4.5, "lower_mark_eV": -5.8, "upper_mark_eV": -2.3}}, "states_at_the_fermi_level_per_eV_per_atom": 0.58, "mean_states_per_eV_per_atom_in_ranges_from_the_fermi_level": {"−1.5 to 0 eV": 0.57, "−0.3 to 0 eV": 0.56, "0 to 0.3 eV": 0.77, "0 to 1.5 eV": 1.15}, "shares_at_the_fermi_level_percent": {"Ti 3d": 66, "Ir 5d": 18, "Pt 5d": 2, "the rest": 14}, "states_at_the_fermi_level_per_eV_per_atom_of_its_element": {"Ti 3d": 0.77, "Ir 5d": 0.25, "Pt 5d": 0.16}}, "ground_state": {"method": "r²SCAN", "program": "our DFT code", "energy_above_hull_meV_per_atom": 23, "magnetic_order": "antiferromagnetic"}, "notes_on_the_results": {"notes": ["Within 1.5 eV of the Fermi level the density of states, per eV and atom and averaged over about 0.1 eV, is highest (1.71) at the upper end of that range. Within 1.5 eV of the Fermi level it is lowest (0.44) at −0.90 eV."]}, "run_times": {"this_property": ["Our DFT code, r²SCAN single point with density of states (24 atoms, 180 k-points, 900-point k-mesh for the density of states, spin-polarised): 4.5 min on 16 vCPUs (AMD EPYC)."]}}